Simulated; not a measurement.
{"series": "Knocking H, kicked with any ligands of its own, off Si(111), with one H on each top Si atom, along the normal, after a modification (added HCl)", "what_changes": "the coverage, and with it the site", "about": "These values are gathered from the members' own records, and the series may have further members that aren't given here. A pair of members is compared in the methods that have both. The methods disagree on it if two put it in opposite orders, each by more than any stated margin, and it's otherwise too close to tell if one is within that margin. Signs are counted likewise. A percentage is null where the mean size is within the margin. Agreement between methods doesn't show that they're right.", "quantities": [{"quantity": "the least kick that takes it off, in eV", "methods_and_checks": ["Molecular dynamics in r²SCAN in VASP, on few k-points, with each threshold found to within 3%. Where surfaces are compared, each has one site, chosen for its few bonds to the host, and beside a foreign atom if any is. It needn't be the easiest site. A group's atoms all get the same velocity, and the threshold for a recoil of just one of them could be quite different. A sample was searched again in other functionals. Three thresholds in r²SCAN were checked against electron-beam damage. A threshold's largest part is the energy to free an atom, which was checked by 24 elements' cohesive energies, without zero-point or spin–orbit terms. In r²SCAN those are a mean of 0.36 eV (6%) off, and the differences between elements 0.51 eV (25%), of which 94% have the right sign. The three thresholds meet the marks that were set beforehand, but those differences miss theirs, of 20%, so a comparison between elemental solids is rough."], "members": [{"member": "none: H from atom 63, with 1 bond to Si", "r²SCAN": 3.55}, {"member": "1 in the cell, or 0.9 per nm²: H from atom 73, with 1 bond to Si", "r²SCAN": 3.5}, {"member": "2 in the cell, or 1.7 per nm²: H from atom 64, with 1 bond to Si", "r²SCAN": 4.02}, {"member": "3 in the cell, or 2.6 per nm²: H from atom 77, with 1 bond to Si", "r²SCAN": 3.68}, {"member": "4 in the cell, or 3.5 per nm²: H from atom 75, with 1 bond to Si", "r²SCAN": 4.24}, {"member": "6 in the cell, or 5.2 per nm²: H from atom 49, with 1 bond to Si", "r²SCAN": 4.13}]}, {"quantity": "the frozen removal energy, in eV", "methods_and_checks": ["In VASP, on few k-points. The energy to take the kicked atoms far away with every atom frozen, theirs and the slab's, as single points on the r²SCAN structure. The slab and the free atoms are each neutral, and each the lowest that a few starting spins led to. The other methods start from r²SCAN's electronic states, and only rVV10 has long-range dispersion. Nothing relaxes, so it's more than a desorption energy. It can't be measured."], "members": [{"member": "none: H from atom 63, with 1 bond to Si", "r²SCAN": 3.51, "r²SCAN+rVV10": 3.52, "PBEsol": 3.51, "RPBE": 3.36, "HSE06": 3.5}, {"member": "1 in the cell, or 0.9 per nm²: H from atom 73, with 1 bond to Si", "r²SCAN": 3.46, "r²SCAN+rVV10": 3.47, "PBEsol": 3.47, "RPBE": 3.31, "HSE06": 3.45}, {"member": "2 in the cell, or 1.7 per nm²: H from atom 64, with 1 bond to Si", "r²SCAN": 3.65, "r²SCAN+rVV10": 3.66, "PBEsol": 3.65, "RPBE": 3.48, "HSE06": 3.63}, {"member": "3 in the cell, or 2.6 per nm²: H from atom 77, with 1 bond to Si", "r²SCAN": 3.61, "r²SCAN+rVV10": 3.62, "PBEsol": 3.62, "RPBE": 3.46, "HSE06": 3.59}, {"member": "4 in the cell, or 3.5 per nm²: H from atom 75, with 1 bond to Si", "r²SCAN": 3.83, "r²SCAN+rVV10": 3.84, "PBEsol": 3.86, "RPBE": 3.69, "HSE06": 3.81}, {"member": "6 in the cell, or 5.2 per nm²: H from atom 49, with 1 bond to Si", "r²SCAN": 3.7, "r²SCAN+rVV10": 3.71, "PBEsol": 3.73, "RPBE": 3.55, "HSE06": 3.68}], "agreement": {"margin": 0.1, "all methods": {"on_each_member's_sign": {"agree": 6, "disagree": 0}, "on_each_pair's_order": {"agree": 10, "disagree": 0, "too_close_to_tell": 5}}, "r²SCAN+rVV10 against r²SCAN": {"on_each_member's_sign": {"agree": 6, "disagree": 0}, "on_each_pair's_order": {"agree": 10, "disagree": 0, "too_close_to_tell": 5}, "mean_difference": 0.01, "mean_absolute_difference_as_percent_of_the_mean_size": 0.3, "mean_absolute_difference_in_changes_between_members_as_percent_of_their_mean_size": 0.0}, "PBEsol against r²SCAN": {"on_each_member's_sign": {"agree": 6, "disagree": 0}, "on_each_pair's_order": {"agree": 10, "disagree": 0, "too_close_to_tell": 5}, "mean_difference": 0.0133, "mean_absolute_difference_as_percent_of_the_mean_size": 0.4, "mean_absolute_difference_in_changes_between_members_as_percent_of_their_mean_size": 9.8}, "RPBE against r²SCAN": {"on_each_member's_sign": {"agree": 6, "disagree": 0}, "on_each_pair's_order": {"agree": 10, "disagree": 0, "too_close_to_tell": 5}, "mean_difference": -0.152, "mean_absolute_difference_as_percent_of_the_mean_size": 4.2, "mean_absolute_difference_in_changes_between_members_as_percent_of_their_mean_size": 6.1}, "HSE06 against r²SCAN": {"on_each_member's_sign": {"agree": 6, "disagree": 0}, "on_each_pair's_order": {"agree": 10, "disagree": 0, "too_close_to_tell": 5}, "mean_difference": -0.0167, "mean_absolute_difference_as_percent_of_the_mean_size": 0.5, "mean_absolute_difference_in_changes_between_members_as_percent_of_their_mean_size": 3.3}}}]}